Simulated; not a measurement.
{"formula": "TaRu3", "space_group": "P-6m2", "property": "pair of antisites", "of": {"defect": "Ru and Ta on each other's sites", "charge": 0}, "method": {"name": "r²SCAN supercell, relaxed in a fixed cell", "program": "dft", "known_error": "It wasn't checked against measurement; in seven tests a larger cell changed it by up to 0.34 eV, and may change it by more where the two atoms aren't neighbours or leave their sites."}, "notes": ["Two nearby atoms of unlike elements, from among Ru and Ta, were exchanged in a supercell of 48 atoms that repeats every 9.5 Å, and all atoms were relaxed in the fixed cell.", "An element's sites are numbered in the order in which the structure lists them.", "The values leave out spin–orbit coupling."], "caution": "The crystal's structure or ground state is in some doubt; see the notes after the results.", "values": {"energy_to_exchange_two_nearby_atoms_eV": -2.1}, "structure": {"cell": {"a": 2.754, "c": 8.909}, "sites": [["Ta", "1a", 0, 0, 0], ["Ru", "1b", 0, 0, 0.5], ["Ru", "2h", "1/3", "2/3", 0.2661]], "relaxed_in": "r²SCAN", "starting_structure": "an ordered model of a disordered alloy, made by putting other elements into a structure from the Materials Project or the Crystallography Open Database and relaxing it with the learned potential PET-OMat"}, "ground_state": {"method": "r²SCAN", "program": "dft", "energy_above_hull_meV_per_atom": 311, "magnetic_order": "none"}, "notes_on_the_results": {"notes": ["The cheapest pair is Ru1–Ta (4.45 Å), whose exchange takes −2.10 eV. Since that is below zero, the crystal is lower with some atoms exchanged than in this order.", "The mean distance to the atoms that were nearest to each site goes from 2.69 to 2.73 Å with Ta on Ru1's site (12 Ru) and from 2.80 to 2.76 Å with Ru on Ta's site (6 Ta and 6 Ru).", "A learned potential (PET-OMat) gave DFT its first guesses, and found no other low minimum by pushing the atoms around this pair, leaving aside any in which it goes back. Also relaxed: Ru2–Ta (2.85 Å), 0.52 eV higher. That comparison is only on the relaxation's coarser k-points.", "The remaining notes are on the crystal's structure and ground state.", "Another structure of this formula, one from the Materials Project in space group Pm-3m, lies 246 meV per atom below the crystal."]}, "run_times": {"this_property": ["The learned potential PET-OMat, relaxations of a supercell with an antisite pair (48 atoms, 2 defect positions): 25 s on 16 vCPUs (AMD EPYC).", "r²SCAN relaxation in a fixed cell, 2 runs (48 atoms, 25 k-points, 6 steps): 32 to 80 s each on 16 vCPUs.", "r²SCAN relaxation in a fixed cell (48 atoms, 25 k-points, 4 steps): 4 s on one H100 GPU.", "r²SCAN single point, 6 runs: from 4 s (4 atoms, 300 k-points) to 4.6 min (48 atoms, 25 k-points, spin-polarised) on 4 vCPUs, summing to 13 min.", "r²SCAN single point (48 atoms, 25 k-points, spin-polarised): 5 s on one H100 GPU.", "Together these used 88 vCPU-minutes and 9 s of an H100.", "Its runs, timed or not, include those on the perfect crystal."]}}